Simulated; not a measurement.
{"series": "Ions by the loss of Me from MMe2(Me-amd), in the gas", "what_changes": "the central atom, M", "about": "These values are gathered from the members' own records, and the series may have further members that aren't given here. A pair of members is compared in the methods that have both. The methods disagree on it if two put it in opposite orders, each by more than any stated margin, and it's otherwise too close to tell if one is within that margin. Signs are counted likewise. A percentage is null where the mean size is within the margin. Agreement between methods doesn't show that they're right.", "quantities": [{"quantity": "the threshold at 0 K of dissociative attachment, with the electron on what is lost, in eV", "methods_and_checks": ["A threshold is the least energy that an electron has to bring for the parts at rest, with no barrier or resonance calculated, and a negative one means that the step gives out energy. Single points in PySCF, in a triple-zeta basis with diffuse functions (quadruple zeta for CCSD(T)), on ωB97X-D3(BJ) structures, with a shared spin–orbit shift and, unless the value is vertical, zero-point energy. A member may never have been made. Each ion has the lowest form that any start reached. Other isomers weren't searched for, and may lie lower. Thresholds of attachment aren't checked against measurements."], "members": [{"member": "e⁻ + BMe2(Me-amd) → BMe(Me-amd) + CH3⁻", "ωB97M-V": 3.39, "PBE0-D3(BJ)": 3.39, "r²SCAN-D4": 3.28, "B2GP-PLYP-D3(BJ)": 3.42, "CCSD(T)": 3.39}, {"member": "e⁻ + AlMe2(Me-amd) → AlMe(Me-amd) + CH3⁻", "ωB97M-V": 3.73, "PBE0-D3(BJ)": 3.57, "r²SCAN-D4": 3.48, "B2GP-PLYP-D3(BJ)": 3.64, "CCSD(T)": 3.59}, {"member": "e⁻ + GaMe2(Me-amd) → GaMe(Me-amd) + CH3⁻", "ωB97M-V": 3.28, "PBE0-D3(BJ)": 3.28, "r²SCAN-D4": 3.17, "B2GP-PLYP-D3(BJ)": 3.33}, {"member": "e⁻ + InMe2(Me-amd) → InMe(Me-amd) + CH3⁻", "ωB97M-V": 2.77, "PBE0-D3(BJ)": 2.76, "r²SCAN-D4": 2.62, "B2GP-PLYP-D3(BJ)": 2.78}], "agreement": {"margin": 0.05, "all methods": {"on_each_member's_sign": {"agree": 4, "disagree": 0}, "on_each_pair's_order": {"agree": 6, "disagree": 0}}, "PBE0-D3(BJ) against ωB97M-V": {"on_each_member's_sign": {"agree": 4, "disagree": 0}, "on_each_pair's_order": {"agree": 6, "disagree": 0}, "mean_difference": -0.0425, "mean_absolute_difference_as_percent_of_the_mean_size": 1.3, "mean_absolute_difference_in_changes_between_members_as_percent_of_their_mean_size": 16.4}, "r²SCAN-D4 against ωB97M-V": {"on_each_member's_sign": {"agree": 4, "disagree": 0}, "on_each_pair's_order": {"agree": 6, "disagree": 0}, "mean_difference": -0.155, "mean_absolute_difference_as_percent_of_the_mean_size": 4.7, "mean_absolute_difference_in_changes_between_members_as_percent_of_their_mean_size": 15.4}, "B2GP-PLYP-D3(BJ) against ωB97M-V": {"on_each_member's_sign": {"agree": 4, "disagree": 0}, "on_each_pair's_order": {"agree": 6, "disagree": 0}, "mean_difference": 0.0, "mean_absolute_difference_as_percent_of_the_mean_size": 1.4, "mean_absolute_difference_in_changes_between_members_as_percent_of_their_mean_size": 14.7}, "CCSD(T) against ωB97M-V": {"on_each_member's_sign": {"agree": 2, "disagree": 0}, "on_each_pair's_order": {"agree": 1, "disagree": 0}, "mean_difference": -0.07, "mean_absolute_difference_as_percent_of_the_mean_size": 2.0, "mean_absolute_difference_in_changes_between_members_as_percent_of_their_mean_size": 41.2}}}, {"quantity": "the threshold at 0 K of dissociative ionisation, in eV", "methods_and_checks": ["A threshold is the least energy that an electron has to bring for the parts at rest, with no barrier or resonance calculated, and a negative one means that the step gives out energy. Single points in PySCF, in a triple-zeta basis with diffuse functions (quadruple zeta for CCSD(T)), on ωB97X-D3(BJ) structures, with a shared spin–orbit shift and, unless the value is vertical, zero-point energy. A member may never have been made. Each ion has the lowest form that any start reached. Other isomers weren't searched for, and may lie lower. The check that follows covers only the members that are marked as within it. On 16 measured thresholds of dissociative ionisation (of halomethanes, three hydrides and three carbonyls), ωB97M-V is off by a mean of 0.25 eV (2.1%), which passes the limit of 3% that was set beforehand, as do its trends."], "members": [{"member": "e⁻ + BMe2(Me-amd) → BMe(Me-amd)⁺ + CH3 + 2 e⁻", "ωB97M-V": 8.44, "PBE0-D3(BJ)": 8.45, "r²SCAN-D4": 8.34, "B2GP-PLYP-D3(BJ)": 8.41, "CCSD(T)": 8.57}, {"member": "e⁻ + AlMe2(Me-amd) → AlMe(Me-amd)⁺ + CH3 + 2 e⁻", "ωB97M-V": 8.53, "PBE0-D3(BJ)": 8.48, "r²SCAN-D4": 8.41, "B2GP-PLYP-D3(BJ)": 8.45, "CCSD(T)": 8.58}, {"member": "e⁻ + GaMe2(Me-amd) → GaMe(Me-amd)⁺ + CH3 + 2 e⁻", "ωB97M-V": 8.42, "PBE0-D3(BJ)": 8.34, "r²SCAN-D4": 8.29, "B2GP-PLYP-D3(BJ)": 8.35}, {"member": "e⁻ + InMe2(Me-amd) → InMe(Me-amd)⁺ + CH3 + 2 e⁻", "ωB97M-V": 8.2, "PBE0-D3(BJ)": 8.08, "r²SCAN-D4": 8.0, "B2GP-PLYP-D3(BJ)": 8.09}], "agreement": {"margin": 0.05, "all methods": {"on_each_member's_sign": {"agree": 4, "disagree": 0}, "on_each_pair's_order": {"agree": 4, "disagree": 0, "too_close_to_tell": 2}}, "PBE0-D3(BJ) against ωB97M-V": {"on_each_member's_sign": {"agree": 4, "disagree": 0}, "on_each_pair's_order": {"agree": 4, "disagree": 0, "too_close_to_tell": 2}, "mean_difference": -0.06, "mean_absolute_difference_as_percent_of_the_mean_size": 0.8, "mean_absolute_difference_in_changes_between_members_as_percent_of_their_mean_size": 41.6}, "r²SCAN-D4 against ωB97M-V": {"on_each_member's_sign": {"agree": 4, "disagree": 0}, "on_each_pair's_order": {"agree": 5, "disagree": 0, "too_close_to_tell": 1}, "mean_difference": -0.137, "mean_absolute_difference_as_percent_of_the_mean_size": 1.6, "mean_absolute_difference_in_changes_between_members_as_percent_of_their_mean_size": 30.7}, "B2GP-PLYP-D3(BJ) against ωB97M-V": {"on_each_member's_sign": {"agree": 4, "disagree": 0}, "on_each_pair's_order": {"agree": 4, "disagree": 0, "too_close_to_tell": 2}, "mean_difference": -0.0725, "mean_absolute_difference_as_percent_of_the_mean_size": 0.9, "mean_absolute_difference_in_changes_between_members_as_percent_of_their_mean_size": 24.8}, "CCSD(T) against ωB97M-V": {"on_each_member's_sign": {"agree": 2, "disagree": 0}, "on_each_pair's_order": {"agree": 0, "disagree": 0, "too_close_to_tell": 1}, "mean_difference": 0.09, "mean_absolute_difference_as_percent_of_the_mean_size": 1.1, "mean_absolute_difference_in_changes_between_members_as_percent_of_their_mean_size": 88.9}}}, {"quantity": "the threshold at 0 K of dissociative attachment, with the electron on what remains, in eV", "methods_and_checks": ["A threshold is the least energy that an electron has to bring for the parts at rest, with no barrier or resonance calculated, and a negative one means that the step gives out energy. Single points in PySCF, in a triple-zeta basis with diffuse functions (quadruple zeta for CCSD(T)), on ωB97X-D3(BJ) structures, with a shared spin–orbit shift and, unless the value is vertical, zero-point energy. A member may never have been made. Each ion has the lowest form that any start reached. Other isomers weren't searched for, and may lie lower. Thresholds of attachment aren't checked against measurements."], "members": [{"member": "e⁻ + BMe2(Me-amd) → BMe(Me-amd)⁻ + CH3", "ωB97M-V": 3.32, "PBE0-D3(BJ)": 3.36, "r²SCAN-D4": 3.15, "B2GP-PLYP-D3(BJ)": 3.28, "CCSD(T)": 3.23}, {"member": "e⁻ + AlMe2(Me-amd) → AlMe(Me-amd)⁻ + CH3", "ωB97M-V": 3.34, "PBE0-D3(BJ)": 3.22, "r²SCAN-D4": 3.09, "B2GP-PLYP-D3(BJ)": 3.29, "CCSD(T)": 3.21}, {"member": "e⁻ + GaMe2(Me-amd) → GaMe(Me-amd)⁻ + CH3", "ωB97M-V": 2.49, "PBE0-D3(BJ)": 2.48, "r²SCAN-D4": 2.28, "B2GP-PLYP-D3(BJ)": 2.52}, {"member": "e⁻ + InMe2(Me-amd) → InMe(Me-amd)⁻ + CH3", "ωB97M-V": 1.61, "PBE0-D3(BJ)": 1.55, "r²SCAN-D4": 1.32, "B2GP-PLYP-D3(BJ)": 1.52}], "agreement": {"margin": 0.05, "all methods": {"on_each_member's_sign": {"agree": 4, "disagree": 0}, "on_each_pair's_order": {"agree": 5, "disagree": 0, "too_close_to_tell": 1}}, "PBE0-D3(BJ) against ωB97M-V": {"on_each_member's_sign": {"agree": 4, "disagree": 0}, "on_each_pair's_order": {"agree": 5, "disagree": 0, "too_close_to_tell": 1}, "mean_difference": -0.0375, "mean_absolute_difference_as_percent_of_the_mean_size": 2.1, "mean_absolute_difference_in_changes_between_members_as_percent_of_their_mean_size": 8.8}, "r²SCAN-D4 against ωB97M-V": {"on_each_member's_sign": {"agree": 4, "disagree": 0}, "on_each_pair's_order": {"agree": 5, "disagree": 0, "too_close_to_tell": 1}, "mean_difference": -0.23, "mean_absolute_difference_as_percent_of_the_mean_size": 8.6, "mean_absolute_difference_in_changes_between_members_as_percent_of_their_mean_size": 6.6}, "B2GP-PLYP-D3(BJ) against ωB97M-V": {"on_each_member's_sign": {"agree": 4, "disagree": 0}, "on_each_pair's_order": {"agree": 5, "disagree": 0, "too_close_to_tell": 1}, "mean_difference": -0.0375, "mean_absolute_difference_as_percent_of_the_mean_size": 2.0, "mean_absolute_difference_in_changes_between_members_as_percent_of_their_mean_size": 6.1}, "CCSD(T) against ωB97M-V": {"on_each_member's_sign": {"agree": 2, "disagree": 0}, "on_each_pair's_order": {"agree": 0, "disagree": 0, "too_close_to_tell": 1}, "mean_difference": -0.11, "mean_absolute_difference_as_percent_of_the_mean_size": 3.3, "mean_absolute_difference_in_changes_between_members_as_percent_of_their_mean_size": null}}}]}